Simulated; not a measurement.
{"material": "amorphous SiO₂/largely crystalline HfO₂ with an oxide layer of 75% Sn and 25% Ce", "family": "dipole layers between amorphous silica and largely crystalline hafnia", "design": {"dopant": "Sn", "codopant": "Ce", "share": 25}, "added_cations_1e14_per_cm2": {"Ce": 1.81, "Sn": 5.44}, "method": "Learned potentials made this structure. NEP89 quenched the two films, and PET-MAD relaxed them, and then, with every mass set to 25 u, melted the middle of the stack at 5000 K, held it at 3200 K for 4.5 ps, cooled it to 1400 K in 9 ps and then to 100 K, and relaxed it. r²SCAN at 500 eV (PAW, Γ point, dipole correction) then relaxed it for up to 12 steps, towards 0.12 eV/Å. Atoms tagged 0 stayed where the potentials put them, and those tagged 2 moved as one body. The undoped stacks' and crystalline oxides' values were calculated beforehand in the DFT code, with the same PAW files. A threshold shift is the vacuum step of a blank, which is the same stack with a layer of HfO₂, less this stack's.", "check_against_measurements": "This method missed its check: for six elements, differences between mean shifts were 0.32 V off, where 0.25 was allowed and predicting no change gives 0.44. That supports a large change's direction, and not its size. The other quantities are unchecked. No measured shift was compared for Ce. No measured shift was compared for Sn.", "limits": "There is no silicon channel, gate metal or fixed charge, and the layer was put at the interface by hand. The potentials have no explicit long-range electrostatics. PET-MAD's energies favour large dipoles more than r²SCAN's do, so it probably exaggerates differences between layers. The slab's free faces can set its gap. The melt's height is fixed by an assumed volume for each oxide, which the added thickness mostly repeats.", "note": "This is one small glass. Its step scatters from glass to glass by 0.6 to 1.2 V, depending on the layer, so only the mean of many is a prediction. A state's shares are as the DFT code divides it among the atoms, and another division would give other shares.", "zero_of_the_shifts": "The blank only adds HfO₂ to HfO₂, which should shift nothing, yet its vacuum step lies 0.26 ± 0.05 V from that of the stack with no layer, for an unknown cause. So the zero of these shifts is unsure by about that much, and those from the blank were mostly more negative than the measured ones. This layer's mean shift is negative from the blank and positive from the stack with no layer, so the calculation doesn't show which way it moves a threshold.", "threshold_shift_of_all_cells_V": {"mean": -0.17, "standard_error": 0.061, "cells": 120, "mean_from_the_stack_with_no_layer": 0.108}, "r2SCAN": {"vacuum_step_hafnia_less_silica_eV": -1.96, "slab_gap_eV": 1.583, "highest_filled_state_shares": {"O": 0.96, "Si": 0.02, "Hf": 0.0, "Sn": 0.01, "Ce": 0.0}, "lowest_empty_state_shares": {"O": 0.03, "Si": 0.0, "Hf": 0.0, "Sn": 0.0, "Ce": 0.97}, "threshold_shift_V": 0.67, "largest_force_left_eV_per_angstrom": 0.099, "dopants": {"Ce": {"effective_coordination_number": 4.42, "oxygen_bond_angstrom": 2.199, "share_of_its_oxygens_on_Si": 0.11, "share_of_its_oxygens_on_Hf": 0.89}, "Sn": {"effective_coordination_number": 5.11, "oxygen_bond_angstrom": 2.04, "share_of_its_oxygens_on_Si": 0.41, "share_of_its_oxygens_on_Hf": 0.59}}, "Si_O_Si_bridges": 41, "oxygens_on_one_Si": 14, "O_O_bonds": 0}, "structure_from_the_learned_potentials": {"cell_angstrom": [10.5, 10.5, 29.0], "elements": "O Si O Si O O O Si Si Si Si O O O O O O O Si O O O O O O O O Si Si O O O Si Si Si Si O O O O O Si O Si Si O O Si O O O Si Si Si O O Si O O O O O O O O O O Si Si O O Si O O O Hf Hf O O O O Hf Hf O O Hf O O O Hf Hf O Hf O O O O O O Hf Hf Hf O Hf Hf O O O O O O O O O Hf Hf Hf O O O O Hf Hf O O O Hf O O Hf O Hf Hf O Hf O O O O Hf O O O O O Sn Sn Sn Sn O O O O O Ce O O O O O O O O Sn Sn O Ce O", "tags": "000111001000100001110011001000101100001100001110000111111100111110111110122111221122221221111121112222111211111111122221222222111121212122122222111111111111111111111111", "positions_angstrom": [[5.39, 8.342, 5.732], [2.246, 3.444, 5.815], [2.34, 6.485, 7.8], [1.061, 7.451, 14.043], [9.135, 5.289, 10.575], [4.076, 6.171, 10.965], [1.194, 2.421, 5.098], [0.856, 8.887, 6.314], [7.822, 4.554, 10.004], [4.861, 2.137, 6.43], [2.404, 6.354, 6.17], [0.125, 1.775, 7.423], [9.565, 9.234, 10.448], [1.341, 10.381, 5.876], [5.27, 7.155, 8.047], [6.27, 3.005, 6.442], [5.158, 4.375, 8.29], [3.333, 3.579, 9.951], [1.411, 1.246, 11.185], [6.597, 1.552, 15.851], [3.773, 2.955, 5.523], [7.704, 4.504, 8.326], [9.607, 10.255, 12.935], [8.396, 2.621, 18.565], [3.962, 6.274, 5.802], [1.108, 8.76, 7.911], [2.598, 8.098, 9.845], [6.443, 4.4, 7.295], [5.823, 9.786, 6.345], [7.312, 9.922, 5.756], [7.538, 0.385, 10.18], [1.628, 7.661, 5.575], [5.38, 5.689, 11.873], [6.999, 1.791, 10.77], [0.986, 2.712, 8.403], [5.941, 8.342, 8.903], [6.418, 5.698, 6.303], [5.719, 9.681, 7.974], [3.374, 8.423, 12.239], [0.323, 7.983, 12.657], [4.353, 1.982, 7.981], [0.433, 1.247, 5.919], [5.031, 0.62, 5.872], [8.786, 10.09, 6.309], [10.407, 9.326, 11.844], [5.163, 8.465, 10.297], [2.212, 8.403, 14.64], [1.553, 7.498, 8.813], [9.752, 8.802, 6.046], [9.444, 0.815, 5.457], [1.853, 4.984, 5.48], [1.698, 4.674, 14.605], [0.191, 5.107, 10.156], [3.794, 7.789, 10.854], [1.25, 10.154, 11.405], [2.294, 3.491, 13.714], [10.244, 1.164, 13.429], [5.603, 2.301, 10.144], [0.121, 3.906, 9.05], [8.699, 10.322, 7.924], [7.529, 8.338, 9.202], [6.599, 5.295, 10.832], [4.833, 4.272, 12.522], [0.457, 6.593, 9.533], [1.421, 1.721, 9.651], [2.088, 3.343, 7.414], [1.231, 4.732, 11.322], [8.381, 9.721, 9.423], [4.602, 3.082, 9.135], [8.02, 3.002, 10.451], [0.183, 1.936, 12.051], [5.295, 6.881, 6.445], [0.752, 9.312, 18.219], [7.717, 0.714, 23.898], [7.389, 9.464, 22.085], [4.653, 6.014, 19.822], [4.707, 2.097, 16.54], [8.185, 6.975, 16.536], [10.158, 0.719, 23.847], [4.86, 9.47, 21.889], [8.358, 4.03, 16.221], [1.986, 4.352, 18.382], [1.026, 4.214, 22.374], [2.466, 4.213, 23.9], [4.907, 7.718, 23.847], [8.863, 5.964, 23.474], [8.491, 5.407, 18.61], [7.717, 4.214, 23.902], [2.14, 2.464, 22.086], [10.257, 2.31, 19.563], [9.738, 5.747, 16.513], [5.697, 4.043, 16.121], [7.102, 4.092, 17.906], [3.611, 0.857, 19.494], [2.467, 0.713, 23.9], [3.322, 4.395, 20.104], [1.054, 0.966, 14.393], [0.843, 0.573, 20.164], [7.389, 2.465, 22.086], [3.611, 5.963, 23.475], [3.612, 9.462, 23.473], [6.276, 4.215, 22.375], [0.14, 3.947, 17.555], [9.916, 6.116, 19.829], [9.881, 9.53, 19.722], [2.139, 9.464, 22.085], [5.807, 5.836, 18.049], [3.255, 9.316, 18.152], [8.881, 0.768, 20.14], [0.494, 4.3, 20.147], [3.826, 3.464, 17.824], [5.981, 4.216, 20.121], [6.003, 0.718, 20.332], [1.851, 6.021, 13.711], [4.472, 2.696, 19.806], [1.026, 0.714, 22.374], [8.863, 2.464, 23.475], [10.158, 4.219, 23.844], [10.112, 2.471, 21.89], [5.987, 7.694, 20.139], [7.718, 7.714, 23.899], [1.027, 7.714, 22.372], [8.862, 9.464, 23.474], [2.467, 7.712, 23.898], [10.111, 9.473, 21.888], [10.11, 5.973, 21.888], [4.626, 9.543, 19.724], [5.922, 2.266, 18.268], [8.776, 7.78, 19.838], [2.068, 7.798, 18.661], [2.139, 5.963, 22.085], [1.98, 0.512, 18.137], [6.276, 7.714, 22.374], [5.947, 9.756, 18.223], [6.276, 0.713, 22.373], [4.764, 7.291, 15.721], [7.39, 5.963, 22.088], [10.158, 7.719, 23.844], [2.528, 4.826, 16.03], [3.612, 2.463, 23.476], [4.862, 2.47, 21.891], [4.907, 4.218, 23.846], [4.908, 0.716, 23.846], [4.86, 5.973, 21.89], [0.595, 6.31, 18.101], [4.408, 5.549, 16.494], [9.927, 2.649, 16.179], [2.949, 3.857, 11.849], [7.329, 0.796, 18.802], [9.184, 1.95, 14.412], [2.97, 1.07, 16.416], [0.792, 7.697, 20.272], [0.001, 1.276, 17.496], [4.468, 2.288, 14.53], [6.692, 2.687, 14.187], [3.473, 7.732, 20.116], [4.432, 10.09, 14.237], [8.484, 9.744, 18.163], [6.851, 1.675, 12.387], [2.795, 1.672, 12.0], [3.253, 6.13, 18.139], [0.02, 7.006, 15.205], [0.17, 4.315, 15.057], [4.167, 8.126, 14.007], [3.02, 0.948, 14.092], [5.568, 6.804, 13.028], [7.254, 7.844, 18.13], [1.753, 2.453, 18.893]]}, "structure_after_r2SCAN": {"cell_angstrom": [10.5, 10.5, 29.0], "elements": "O Si O Si O O O Si Si Si Si O O O O O O O Si O O O O O O O O Si Si O O O Si Si Si Si O O O O O Si O Si Si O O Si O O O Si Si Si O O Si O O O O O O O O O O Si Si O O Si O O O Hf Hf O O O O Hf Hf O O Hf O O O Hf Hf O Hf O O O O O O Hf Hf Hf O Hf Hf O O O O O O O O O Hf Hf Hf O O O O Hf Hf O O O Hf O O Hf O Hf Hf O Hf O O O O Hf O O O O O Sn Sn Sn Sn O O O O O Ce O O O O O O O O Sn Sn O Ce O", "tags": "000111001000100001110011001000101100001100001110000111111100111110111110122111221122221221111121112222111211111111122221222222111121212122122222111111111111111111111111", "positions_angstrom": [[5.39, 8.342, 5.732], [2.246, 3.444, 5.815], [2.34, 6.485, 7.8], [1.067, 7.674, 13.911], [9.124, 5.299, 10.569], [4.012, 6.213, 11.007], [1.194, 2.421, 5.098], [0.856, 8.887, 6.314], [7.792, 4.608, 9.996], [4.861, 2.137, 6.43], [2.404, 6.354, 6.17], [0.125, 1.775, 7.423], [9.568, 9.358, 10.399], [1.341, 10.381, 5.876], [5.27, 7.155, 8.047], [6.27, 3.005, 6.442], [5.158, 4.375, 8.29], [3.314, 3.652, 9.922], [1.408, 1.388, 11.173], [6.608, 1.972, 15.829], [3.773, 2.955, 5.523], [7.704, 4.504, 8.326], [9.546, 10.423, 12.864], [8.285, 3.029, 18.241], [3.962, 6.274, 5.802], [1.108, 8.76, 7.911], [2.576, 8.131, 9.837], [6.443, 4.4, 7.295], [5.823, 9.786, 6.345], [7.312, 9.922, 5.756], [7.488, 0.442, 10.133], [1.628, 7.661, 5.575], [5.401, 5.824, 11.848], [6.927, 1.812, 10.766], [0.986, 2.712, 8.403], [5.941, 8.342, 8.903], [6.418, 5.698, 6.303], [5.719, 9.681, 7.974], [3.334, 8.55, 12.182], [0.304, 8.149, 12.546], [4.353, 1.982, 7.981], [0.433, 1.247, 5.919], [5.031, 0.62, 5.872], [8.786, 10.09, 6.309], [10.378, 9.501, 11.79], [5.158, 8.454, 10.295], [2.2, 8.596, 14.578], [1.553, 7.498, 8.813], [9.752, 8.802, 6.046], [9.444, 0.815, 5.457], [1.853, 4.984, 5.48], [1.603, 4.926, 14.452], [0.176, 5.125, 10.135], [3.764, 7.842, 10.84], [1.247, 10.307, 11.422], [2.338, 3.724, 13.692], [10.171, 1.343, 13.342], [5.526, 2.317, 10.168], [0.121, 3.906, 9.05], [8.699, 10.322, 7.924], [7.522, 8.362, 9.231], [6.59, 5.444, 10.773], [4.914, 4.377, 12.482], [0.435, 6.606, 9.51], [1.477, 1.749, 9.622], [2.088, 3.343, 7.414], [1.216, 4.784, 11.308], [8.347, 9.767, 9.408], [4.568, 3.097, 9.12], [7.91, 3.077, 10.536], [0.139, 2.089, 11.958], [5.295, 6.881, 6.445], [0.62, 9.758, 17.961], [7.564, 1.19, 23.626], [7.236, 9.94, 21.813], [4.521, 6.496, 19.568], [4.665, 2.496, 16.388], [8.064, 7.328, 16.278], [10.005, 1.195, 23.575], [4.708, 9.946, 21.617], [8.227, 4.418, 15.942], [1.828, 4.818, 18.139], [0.874, 4.69, 22.102], [2.313, 4.689, 23.628], [4.754, 8.194, 23.575], [8.71, 6.44, 23.202], [8.38, 5.786, 18.358], [7.564, 4.69, 23.63], [1.987, 2.94, 21.814], [10.128, 2.782, 19.288], [9.611, 6.086, 16.294], [5.586, 4.402, 15.878], [6.982, 4.519, 17.641], [3.508, 1.326, 19.227], [2.314, 1.189, 23.628], [3.151, 4.896, 19.856], [0.97, 1.164, 14.307], [0.711, 1.039, 19.89], [7.236, 2.941, 21.814], [3.459, 6.439, 23.203], [3.46, 9.938, 23.202], [6.124, 4.691, 22.103], [-0.024, 4.318, 17.354], [9.761, 6.584, 19.568], [9.732, 9.985, 19.44], [1.986, 9.94, 21.813], [5.695, 6.233, 17.816], [3.121, 9.773, 17.9], [8.749, 1.232, 19.854], [0.343, 4.76, 19.894], [3.734, 3.972, 17.57], [5.807, 4.696, 19.908], [5.906, 1.094, 20.068], [1.824, 6.245, 13.544], [4.271, 3.202, 19.585], [0.873, 1.19, 22.102], [8.71, 2.94, 23.203], [10.005, 4.695, 23.572], [9.959, 2.947, 21.618], [5.837, 8.18, 19.823], [7.565, 8.19, 23.627], [0.874, 8.19, 22.1], [8.709, 9.94, 23.202], [2.314, 8.188, 23.626], [9.958, 9.949, 21.616], [9.958, 6.449, 21.616], [4.508, 10.001, 19.453], [5.79, 2.759, 18.13], [8.617, 8.234, 19.481], [1.932, 8.251, 18.401], [1.986, 6.439, 21.813], [1.85, 0.958, 17.921], [6.124, 8.19, 22.102], [5.79, 10.244, 17.899], [6.123, 1.189, 22.101], [4.766, 7.586, 15.611], [7.237, 6.439, 21.816], [10.005, 8.195, 23.572], [2.34, 5.219, 15.898], [3.459, 2.939, 23.204], [4.709, 2.946, 21.619], [4.754, 4.694, 23.574], [4.755, 1.192, 23.574], [4.708, 6.449, 21.618], [0.467, 6.717, 17.866], [4.266, 5.854, 16.338], [9.744, 3.01, 15.983], [2.988, 4.032, 11.802], [7.196, 1.24, 18.514], [9.086, 2.183, 14.251], [2.881, 1.528, 16.206], [0.63, 8.166, 20.001], [-0.095, 1.697, 17.296], [4.517, 2.486, 14.367], [6.633, 2.932, 13.988], [3.317, 8.202, 19.868], [4.357, 10.355, 14.151], [8.347, 10.201, 17.864], [6.771, 1.642, 12.377], [2.768, 1.855, 12.001], [3.126, 6.595, 17.898], [-0.019, 7.284, 15.035], [0.062, 4.572, 14.826], [4.152, 8.403, 13.932], [2.946, 1.22, 14.06], [5.552, 6.969, 12.967], [7.091, 8.324, 17.774], [1.676, 2.922, 18.657]]}, "run_times": ["melt and quench of 2 cells with the learned potential PET-MAD, 64 runs (168 atoms): 2,030 to 7,468 s each on 4 vCPUs (AMD EPYC, Intel Xeon).", "r²SCAN relaxation, 128 runs (168 atoms): 374 to 7,427 s each on 16 vCPUs (AMD EPYC, Intel Xeon).", "HSE06 single point, 3 runs (168 atoms): 549 to 1,929 s each on 16 vCPUs (AMD EPYC, Intel Xeon)."]}